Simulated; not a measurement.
{"formula": "YZrCo2Zn", "space_group": "Imm2", "property": "magnetic ordering temperature, exchange couplings and magnons", "method": {"name": "r²SCAN linear response, with a classical Monte Carlo", "program": "The DFT code and UppASD 6.0.2"}, "notes": ["The spins are turned slightly, with all the electrons free to relax, and the energy is mapped on E = −Σ J e·e over pairs of unit vectors, so a positive J favours parallel spins.", "The Curie–Weiss temperature is much rougher than an ordering temperature, and can have the wrong sign where couplings compete.", "A coupling's neighbours are the number of such pairs that an atom of its first site has, on average.", "The remaining notes are on the crystal's structure and ground state.", "r²SCAN puts the magnetic metals Cr, Fe and Co too low in energy beside many of their compounds, so one that has been made can seem unstable, most of all where that element is among its competing phases.", "r²SCAN can give a metal moments that are too large, or that the real one lacks, and can choose the wrong order."], "caution": "Some of these results are doubtful; see the notes after them.", "values": {"neel_temperature_K": 168, "mean_field_temperature_K": 357, "curie_weiss_temperature_K": 259, "model_keeps_the_order": true, "magnon_bandwidth_meV": 394, "fastest_magnon_speed_km_per_s": 25, "slowest_magnon_speed_km_per_s": 17, "mean_spins_by_hirshfeld_partitioning_μB": {"Co": 0.89}, "chief_couplings": [{"pair": "Co–Co", "distance_Å": 2.25, "neighbours": 1, "spins": "parallel", "J_meV": 61.8}, {"pair": "Co–Co", "distance_Å": 3.03, "neighbours": 1, "spins": "parallel", "J_meV": 8.7}, {"pair": "Co–Co", "distance_Å": 4.16, "neighbours": 2, "spins": "parallel", "J_meV": -0.11}, {"pair": "Co–Co", "distance_Å": 4.41, "neighbours": 4, "spins": "opposed", "J_meV": -2.9}, {"pair": "Co–Co", "distance_Å": 4.73, "neighbours": 2, "spins": "parallel", "J_meV": 2.6}, {"pair": "Co–Co", "distance_Å": 5.13, "neighbours": 4, "spins": "opposed", "J_meV": 1.1}, {"pair": "Co–Co", "distance_Å": 5.13, "neighbours": 4, "spins": "opposed", "J_meV": -0.6}, {"pair": "Co–Co", "distance_Å": 5.15, "neighbours": 2, "spins": "parallel", "J_meV": 4.2}]}, "structure": {"cell": {"a": 4.163, "b": 5.281, "c": 7.737}, "sites": [["Y", "2a", 0, 0, 0], ["Zr", "2a", 0, 0, 0.4212], ["Co", "4d", 0, 0.2867, 0.7086], ["Zn", "2b", 0, 0.5, 0.2041]], "relaxed_in": "r²SCAN", "starting_structure": "a calculated one from the Open Quantum Materials Database"}, "ground_state": {"method": "r²SCAN", "program": "dft", "energy_above_hull_meV_per_atom": 115, "magnetic_order": "antiferromagnetic"}, "notes_on_the_results": {"notes": ["In this calculation it is a metal. The spins of Co are given the atoms' own moments, by Hirshfeld's partitioning, since the DFT code's figure for the moment that turns with each is much smaller, or of the other sign. The magnons depend on that choice, and are rough.", "All of one atom's couplings add up to: Co +92.3 meV. In such a sum each counts as positive where it favours this order. The model fades them out between 12 and 24 Å, and each sum is of the faded ones, though the chief couplings are given whole. In the model, parallel spins lie 13 meV per spin above this order, with the structure held.", "In the model this order is stable against every small turn, so no spiral, canting or other order lies lower.", "Moments this small change their size as they turn, which the model leaves out, so the temperatures may be wrong by a factor of two or more.", "The magnons are from linear spin-wave theory without anisotropy. The higher magnons would be broadened by the electrons' spin flips. The model holds these small moments at a fixed size, so its magnons may be far off.", "The response is on a k-mesh of 576 points, with a smearing of 0.1 eV.", "A metal's distant couplings converge slowly. In our test on 142 metals of up to 16 atoms, by the force theorem, a k-mesh 1.5 times as fine, with the couplings faded out by 36 Å, changed the mean-field temperature by a median 1%. It changed those stiffnesses and magnon speeds that we would give as values by a median 3%, and one in ten by over 14%, and it reversed the order's stability against small turns in 9 of the metals."]}, "run_times": {"this_property": ["r²SCAN single point (10 atoms, 90 k-points, spin-polarised, light settings): 10 s on 4 vCPUs (AMD EPYC).", "r²SCAN single point with exchange couplings (10 atoms, 576 k-points, spin-polarised): 8.5 min on 16 vCPUs (Intel Xeon).", "UppASD, classical Heisenberg Monte Carlo temperature scan with the model's ground state and spin waves (4 spins and 2,722 couplings per cell, supercells of some thousands of spins): 4.5 min on 4 vCPUs (Intel Xeon).", "Together these used 2.6 vCPU-hours."]}}